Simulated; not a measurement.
{"formula": "C8H6CaO5", "space_group": "P2_1/c", "property": "effective masses", "method": {"name": "r²SCAN+rVV10 without spin–orbit coupling or phonons, as the bare bands' conductivity masses, averaged over each edge's carriers at 300 K", "program": "The DFT code and BoltzTraP2 26.3.1"}, "notes": ["The layers lie in the bc plane.", "A carrier's mass is the harmonic mean over directions.", "The distance to the next band is the least at one k-point, among the states within 0.1 eV of the edge.", "A density-of-states mass gives the effective density of states at 300 K, and can lie under the conductivity mass where a band isn't parabolic.", "Values are capped at 50 mₑ. A heavier mass is only rough, and the interpolation's noise can make it far too light.", "Coordinates of k are in the reciprocal axes of the conventional cell.", "The remaining notes are on the crystal's structure and ground state.", "The gap in r²SCAN+rVV10 is typically 20 to 30% too narrow, by our tests."], "caution": "Some of these results are doubtful; see the notes after them.", "values": {"electron_mass_mₑ": 10, "electron_masses_by_direction_mₑ": {"at 3° from a": 6.6, "along b": 8.4, "at 3° from the normal to the ab plane": "over 50"}, "electron_mass_within_layers_mₑ": 14, "electron_density_of_states_mass_mₑ": 11, "effective_density_of_conduction_states_at_300_K_per_cm3": 9.8e+20, "conduction_bottom_at": "near k = (0.04, 0.36, −0.04)", "distance_to_the_next_conduction_band_eV": 0.0, "hole_mass_mₑ": 17, "hole_masses_by_direction_mₑ": {"at 21° from [101]": 9.9, "along b": 19, "at 18° from [10−1]": "over 50"}, "hole_mass_within_layers_mₑ": 24, "hole_density_of_states_mass_mₑ": 12, "effective_density_of_valence_states_at_300_K_per_cm3": 1.1e+21, "valence_top_at": "near k = (0.33, 0, 0.33)", "distance_to_the_next_valence_band_eV": 0.0}, "structure": {"cell": {"a": 11.066, "b": 6.631, "c": 11.756, "beta": 98.19}, "sites": [["Ca", "4e", 0.0589, 0.1179, 0.1945], ["H", "4e", 0.1607, 0.5498, 0.9126], ["H", "4e", 0.1686, 0.1854, 0.4353], ["H", "4e", 0.353, 0.0977, 0.7609], ["H", "4e", 0.4197, 0.5878, 0.4692], ["H", "4e", 0.4073, 0.2012, 0.4408], ["H", "4e", 0.4391, 0.5505, 0.7929], ["C", "4e", 0.1513, 0.6175, 0.1881], ["C", "4e", 0.1855, 0.5955, 0.5108], ["C", "4e", 0.2733, 0.6385, 0.1511], ["C", "4e", 0.292, 0.7145, 0.57], ["C", "4e", 0.3698, 0.5165, 0.1992], ["C", "4e", 0.4068, 0.6941, 0.5364], ["C", "4e", 0.4854, 0.5427, 0.1686], ["C", "4e", 0.5034, 0.6863, 0.0862], ["O", "4e", 0.085, 0.7273, 0.6889], ["O", "4e", 0.1163, 0.0512, 0.7204], ["O", "4e", 0.1148, 0.6917, 0.4365], ["O", "4e", 0.1737, 0.0869, 0.0374], ["O", "4e", 0.1755, 0.081, 0.3782]], "relaxed_in": "r²SCAN+rVV10", "starting_structure": "a measured one from the Crystallography Open Database"}, "ground_state": {"method": "r²SCAN+rVV10", "program": "dft", "energy_above_hull_meV_per_atom": 144, "magnetic_order": "none"}, "notes_on_the_results": {"notes": ["Electrons, whose edge lies at a point near k = (0.04, 0.36, −0.04): 6.64 mₑ at 3° from a, 8.44 along b and 52 at 3° from the normal to the ab plane, with a harmonic mean of 10.4. Within the layers the mass runs from 8.44 mₑ along b to 41.0 along c, with a harmonic mean of 14.0. Their density-of-states mass, with all bands and valleys, is 11.5 mₑ. At the edge's own wavevector, the next band lies 0.08 eV higher. Among the states within 0.1 eV of the edge, that vertical distance falls to zero.", "Holes, whose edge lies at a point near k = (0.33, 0, 0.33): 9.93 mₑ at 21° from [101], 18.9 along b and 51 at 18° from [10−1], with a harmonic mean of 17.3. Within the layers the mass runs from 18.9 mₑ along b to 32.4 along c, with a harmonic mean of 23.8. Their density-of-states mass, with all bands and valleys, is 12.2 mₑ. At the edge's own wavevector, the next band lies 0.07 eV lower. Among the states within 0.1 eV of the edge, that vertical distance falls to zero.", "A check of the slopes at some points suggests that the interpolation makes the holes about 11% too heavy."], "on_the_method": {"known_error": "We have no test on bands as narrow as its electrons' and holes', whose masses depend strongly on the functional, and whose real carriers often hop as small polarons."}}, "run_times": {"this_property": ["r²SCAN+rVV10 single point with band energies, 6 runs (80 atoms, 12 k-points): from 12 s (bands at 2 k-points) to 1.9 min (bands at 320 k-points) on 16 vCPUs (AMD EPYC), summing to 6.2 min.", "BoltzTraP2, band interpolation and Boltzmann transport (80 atoms, 10 bands, 271 irreducible k-points): 3 s on 4 vCPUs (Intel Xeon).", "Together these used 99 vCPU-minutes."]}}